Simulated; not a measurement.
{"material": "amorphous Sn₃₇Zn₃₂Al₃₁ oxide", "family": "amorphous oxide semiconductors", "design": {"base": "Zn", "second": "Al", "second_percent": 31, "third": "Sn", "third_percent": 37, "fourth": null, "fourth_percent": 0}, "nominal_atomic_percent": {"Al": 12.28, "O": 60.4, "Sn": 14.65, "Zn": 12.67}, "method": "One cell of this glass, which learned potentials quenched from the melt and DFT then relaxed. One cell's values scatter about the glass's. Springs kept the hot anions from pairing. So fast a quench leaves more disorder than a real glass has, and the composition may really crystallise or unmix. VASP then calculated the cells in r²SCAN+rVV10 at one k-point, without spin. A cell counts as relaxed if no force is over 0.15 eV/Å. A learned potential proposes how the ions follow a strain or a field, and directions in which it slides are pinned. That can leave one cell's modulus a fifth too high. The moduli are Voigt's averages, an upper bound. Neighbours are counted within 1.32 times the cation's usual distance to its three nearest anions, and their means are over the cations. The mean bond length averages each kind of bond's median. The formation energy is from the elements' crystals and molecules, whose runs had their own cutoff and k-meshes, with no correction. The electrons' responses are plain r²SCAN's. The spectrum is of independent electrons on a finer mesh, with the empty bands raised by HSE06's shift. Tauc's line is fitted where α is 30,000 to 200,000 per cm, and no gap is given where it ends well below the cells' lowest transitions. The index is at 633 nm, from ε∞ in a finite field, with that spectrum's dispersion.", "check_against_measurements": {"summary": "Against measurements on dense films and bulk glasses of oxides and oxynitrides, this method's mean error, and its root-mean-square error in a change, were: density 1% low and 5% (45 cases); Young's modulus 18% low and 21% (29 cases); index 1% high and 3% (34 cases); dielectric constant κ 3% low and 37% (76 cases); Tauc gap 13% low and 23% (31 cases, and 1 with no value). Over amorphous materials of all sorts, they were 1% high and 2% for 50 bond lengths, and 1% high and 13% for 53 coordination numbers. No formation energy or thermal conductivity was compared.", "properties": {"density": {"bar": "met", "least_change_taken_as_resolved": "12%"}, "Young's modulus": {"bar": "missed, with an error in a change of 21% (23% among films), against a bar of 11% and 64% for predicting no change", "least_change_taken_as_resolved": "26%"}, "refractive index": {"bar": "missed, with an error in a change of 4.1% among films, against a bar of 3.5% and 19% for predicting no change", "least_change_taken_as_resolved": "7%"}, "dielectric constant κ": {"bar": "missed, with an error in a change of 37% (45% among films), against a bar of 15% and 90% for predicting no change", "least_change_taken_as_resolved": "57%"}, "mean bond length": {"bar": "missed, with an error in a change of 2.7% among films, against a bar of 2% and 22% for predicting no change", "least_change_taken_as_resolved": "4%"}, "mean coordination number": {"bar": "missed, with an error in a change of 13% (15% among films), against a bar of 10% and 69% for predicting no change", "least_change_taken_as_resolved": "17%"}}}, "atoms_in_the_cell": {"Al": 12, "O": 61, "Sn": 15, "Zn": 13}, "density_g_per_cm3": 5.437, "youngs_modulus_gpa": 112.116, "mean_coordination": 5.125, "mean_bond_length_angstrom": 1.986, "formation_energy_ev_per_atom": -2.134, "bulk_modulus_gpa": 88.918, "shear_modulus_gpa": 43.461, "failures": [], "structure_from_the_learned_potential": {"cubic_cell_side_angstrom": 10.653, "positions_angstrom": {"Al": [[7.032, 7.323, 10.112], [6.914, 8.145, 2.176], [6.344, 0.693, 2.987], [8.507, 8.671, 7.654], [1.189, 6.991, 8.756], [6.704, 0.496, 7.446], [9.461, 0.271, 6.188], [3.079, 4.225, 0.873], [1.427, 1.724, 7.139], [2.735, 4.314, 8.428], [1.064, 6.299, 3.074], [5.4, 5.082, 9.568]], "O": [[4.103, 4.019, 5.142], [4.446, 5.314, 0.476], [2.568, 0.765, 8.091], [6.339, 4.328, 3.959], [6.237, 8.699, 0.496], [3.244, 6.605, 6.463], [8.178, 1.414, 6.763], [5.951, 3.391, 9.914], [8.507, 7.378, 6.448], [1.579, 2.597, 3.549], [9.466, 2.646, 2.241], [1.401, 10.112, 10.427], [7.052, 0.581, 9.127], [7.774, 7.647, 3.765], [8.308, 9.4, 1.917], [2.789, 10.378, 3.077], [10.65, 7.464, 4.516], [0.184, 10.372, 2.941], [7.245, 4.26, 1.608], [1.903, 5.146, 1.837], [6.63, 1.054, 1.286], [1.459, 5.316, 9.027], [0.164, 1.306, 5.959], [8.098, 8.472, 9.326], [9.698, 10.0, 7.748], [4.534, 9.529, 8.027], [0.575, 7.192, 7.08], [2.037, 9.606, 5.838], [1.916, 3.496, 7.073], [8.868, 9.867, 4.967], [9.7, 4.796, 7.416], [6.018, 9.592, 3.069], [9.374, 0.222, 10.609], [2.685, 1.512, 5.661], [2.506, 7.427, 3.648], [8.604, 2.975, 8.862], [3.807, 0.69, 0.029], [0.468, 2.052, 8.728], [4.071, 3.102, 1.763], [2.843, 3.355, 9.923], [10.107, 5.405, 2.633], [9.737, 4.642, 10.628], [7.164, 5.596, 9.485], [8.962, 4.311, 5.065], [5.377, 1.119, 6.472], [3.334, 8.64, 1.229], [0.255, 7.777, 2.012], [2.694, 7.863, 9.014], [7.101, 9.515, 6.902], [5.354, 7.123, 2.512], [5.311, 7.057, 9.502], [7.904, 6.933, 1.023], [7.337, 1.83, 4.023], [5.9, 6.924, 6.62], [4.314, 5.009, 8.178], [1.185, 2.02, 1.044], [1.163, 5.352, 4.816], [4.696, 8.977, 5.202], [6.396, 3.683, 6.591], [10.581, 7.451, 9.905], [4.853, 1.342, 3.695]], "Sn": [[5.611, 2.645, 4.981], [4.341, 7.553, 7.827], [2.042, 1.404, 10.023], [8.158, 3.634, 3.294], [9.827, 6.436, 0.882], [9.934, 6.048, 5.865], [3.706, 10.584, 6.503], [6.734, 8.27, 5.365], [8.308, 3.467, 6.883], [2.205, 3.609, 5.082], [1.872, 7.667, 5.553], [9.558, 8.874, 3.404], [4.082, 8.789, 3.176], [7.833, 3.947, 10.417], [7.448, 10.251, 0.154]], "Zn": [[10.206, 1.004, 1.591], [1.373, 0.529, 4.382], [1.56, 9.467, 1.68], [3.386, 9.551, 9.967], [0.517, 3.62, 2.128], [9.281, 1.149, 8.897], [10.633, 4.01, 8.998], [3.19, 1.591, 2.569], [10.405, 9.38, 9.778], [4.32, 7.209, 0.633], [5.137, 2.045, 0.356], [5.093, 5.232, 6.265], [5.528, 5.054, 2.335]]}}, "structure_relaxed_by_dft": {"cubic_cell_side_angstrom": 10.628, "positions_angstrom": {"Al": [[7.032, 7.292, 10.084], [6.897, 8.092, 2.176], [6.336, 0.689, 2.99], [8.49, 8.64, 7.637], [1.195, 6.969, 8.742], [6.663, 0.493, 7.448], [9.412, 0.276, 6.167], [3.066, 4.235, 0.852], [1.41, 1.722, 7.128], [2.746, 4.302, 8.406], [1.066, 6.286, 3.068], [5.407, 5.066, 9.523]], "O": [[4.085, 4.004, 5.118], [4.43, 5.311, 0.436], [2.567, 0.765, 8.072], [6.321, 4.331, 3.971], [6.217, 8.658, 0.505], [3.243, 6.588, 6.43], [8.135, 1.405, 6.756], [5.947, 3.377, 9.878], [8.493, 7.355, 6.436], [1.548, 2.601, 3.537], [9.408, 2.652, 2.164], [1.402, 10.087, 10.401], [7.027, 0.575, 9.123], [7.768, 7.604, 3.755], [8.292, 9.353, 1.904], [2.777, 10.355, 3.074], [10.624, 7.459, 4.511], [0.169, 10.354, 2.951], [7.193, 4.248, 1.61], [1.884, 5.149, 1.812], [6.617, 1.044, 1.29], [1.478, 5.301, 9.03], [0.131, 1.331, 5.957], [8.091, 8.461, 9.314], [9.68, 9.971, 7.721], [4.53, 9.517, 8.012], [0.58, 7.157, 7.072], [2.007, 9.59, 5.834], [1.901, 3.494, 7.065], [8.808, 9.842, 4.946], [9.691, 4.777, 7.398], [6.024, 9.556, 3.09], [9.354, 0.222, 10.591], [2.659, 1.515, 5.65], [2.504, 7.406, 3.644], [8.589, 2.96, 8.849], [3.809, 0.694, 0.053], [0.471, 2.043, 8.722], [4.079, 3.16, 1.79], [2.855, 3.335, 9.898], [10.066, 5.401, 2.644], [9.73, 4.63, 10.616], [7.178, 5.568, 9.47], [8.942, 4.288, 5.051], [5.352, 1.12, 6.462], [3.335, 8.623, 1.215], [0.268, 7.759, 2.011], [2.7, 7.838, 8.984], [7.087, 9.495, 6.897], [5.328, 7.098, 2.526], [5.331, 7.037, 9.45], [7.886, 6.899, 1.025], [7.331, 1.83, 4.012], [5.894, 6.928, 6.566], [4.315, 5.003, 8.139], [1.229, 2.009, 1.073], [1.15, 5.346, 4.805], [4.669, 8.984, 5.198], [6.378, 3.675, 6.595], [10.56, 7.43, 9.882], [4.838, 1.344, 3.675]], "Sn": [[5.599, 2.636, 4.976], [4.345, 7.536, 7.792], [2.045, 1.393, 10.001], [8.135, 3.642, 3.279], [9.812, 6.422, 0.882], [9.907, 6.03, 5.847], [3.686, 10.561, 6.483], [6.724, 8.29, 5.327], [8.292, 3.453, 6.875], [2.187, 3.604, 5.07], [1.862, 7.652, 5.544], [9.536, 8.844, 3.395], [4.066, 8.765, 3.166], [7.827, 3.914, 10.417], [7.435, 10.213, 0.163]], "Zn": [[10.197, 1.002, 1.591], [1.358, 0.536, 4.368], [1.554, 9.438, 1.672], [3.389, 9.526, 9.933], [0.494, 3.621, 2.107], [9.259, 1.141, 8.881], [10.617, 4.001, 8.984], [3.16, 1.606, 2.539], [10.382, 9.359, 9.74], [4.337, 7.204, 0.616], [5.135, 2.05, 0.356], [5.102, 5.233, 6.2], [5.439, 4.965, 2.332]]}}, "run_times": ["melt and quench on the learned potential PET-MAD-S 1.6 (with VASP's single points, to correct its pressure), 6 runs (96 to 101 atoms): 3,103 to 5,997 s each on 16 vCPUs (AMD EPYC, Intel Xeon).", "r²SCAN+rVV10 relaxation in VASP, 6 runs (96 to 101 atoms): 564 to 13,617 s each on 16 vCPUs (AMD EPYC, Intel Xeon).", "r²SCAN response to a field in VASP, 4 runs (96 to 101 atoms): 2,035 to 2,401 s each on 16 vCPUs (AMD EPYC).", "r²SCAN+rVV10 force constants in VASP, 4 runs (96 to 101 atoms): 1,401 to 1,539 s each on 16 vCPUs (AMD EPYC, Intel Xeon).", "r²SCAN+rVV10 elastic constants in VASP, 6 runs (96 to 101 atoms): 1,741 to 4,550 s each on 16 vCPUs (AMD EPYC, Intel Xeon).", "HSE06 levels in VASP, 4 runs (96 to 101 atoms): 207 to 283 s each on 16 vCPUs (AMD EPYC, Intel Xeon).", "r²SCAN optical spectrum in VASP, 4 runs (96 to 101 atoms): 1,297 to 1,765 s each on 16 vCPUs (AMD EPYC, Intel Xeon)."]}